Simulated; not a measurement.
{"material": "Ni₂P on 4H-SiC(000-1)", "family": "contacts to silicon carbide", "design": {"semiconductor": "4H-SiC", "face": "(000-1)", "contact": "Ni2P"}, "name": "Ni₂P on 4H-SiC(000-1)", "semiconductor": "4H-SiC", "semiconductor_face": "(000-1)", "contact": "Ni2P", "contact_structure": "relaxed from COD 1537576", "contact_space_group": "P-62m", "spin": "none, so any magnetic order is left out", "terminating_element": null, "segregated_element": null, "method": "Periodic cells of alternating semiconductor and contact, each with two interfaces and its own orientation of the contact, which takes the strain. The learned potential PET-MAD chose each cell's endings and arrangement. Our DFT code then relaxed all but the semiconductor's middle in r²SCAN (PAW, 480 eV). A barrier joins r²SCAN's Fermi level to the bulk's HSE06 band edges through the electrostatic potential in that middle, with spin–orbit coupling in the valence edge. It is the named face's, and the interface energy is the mean of that face's and the opposite one's. The interface energy is against the bulk semiconductor and the strained contact, whose strain energy is the learned potential's, at the chemical potentials given, which are in the middle of any range that is left free, and against the pure element for any added atoms. That with no reservoir has each cell at the potentials that favour it least, of those that the two crystals allow. A relaxation has settled once its forces are under 0.12 eV/Å and the next step promises under 0.03 eV, or once they are under 0.35 eV/Å and two steps have gained under 0.03 eV.", "check_against_measurements": {"summary": "This method failed its comparison with measurements on such contacts. Against 8 published barriers of cleanly laid or reacted contacts on bare 6H-SiC, it was 0.39 eV off (root mean square), and 0.18 eV too high on average. Seven more, on oxygen-covered 3C-SiC, were 0.71 eV too low. Over all 15, the difference between two contacts was 0.51 eV off, which is worse than the 0.41 eV of predicting none, and had the right sign in only 12 of 23 pairs that differ by 0.2 eV or more. Most compounds, and interface energies, are unchecked. The calculated gaps are 0.11 to 0.14 eV under the measured ones in Hara's thesis (Kyoto University). So these values are this method's, and aren't known to be a real contact's.", "properties": {}}, "notes": ["on this polar face the barrier is rough, as the potential's slope in the semiconductor's middle is followed in a straight line to the face", "every interface is clean and at 0 K; the search lets the outer 3 to 4 Å of each crystal mix, which for a reactive metal can take up most or all of the contact, as that may be only 11 Å thick", "the search is short and can miss the lowest arrangement, and the barriers have no image lowering or band bending", "the k-mesh is shifted to leave out the zone's centre, so states at a band's very edge aren't sampled; a negative barrier means that the Fermi level lies in the band, and its size is rough", "VASP supplied the band edges' small steps from the k-mesh to the true extrema, and the spin–orbit shift", "the search could add or remove outer atoms, so the element that meets the contact needn't be the one that usually ends this face"], "electron_barrier_eV": 1.74, "hole_barrier_eV": 1.4, "hse06_band_gap_eV": 3.14, "interface_energy_J_per_m2": 1.42, "interface_energy_with_no_reservoir_J_per_m2": 1.91, "values_are": "means over the cells", "cells_without_a_result": 0, "barrier_standard_error_eV": 0.67, "barrier_standard_error_is": "from these cells' scatter", "chemical_potentials_against_the_elements_eV": {"Si": -0.36, "C": -0.36, "Ni": -0.37, "P": -0.74}, "cells": [{"contact_face": "(10-10)", "contact_strains_percent": [6.0, 5.9], "area_angstrom2": 65.5, "formula": "C72Ni50P23Si80", "electron_barrier_eV": 1.07, "hole_barrier_eV": 2.06, "interface_energy_J_per_m2": 1.42, "rough_electron_barrier_at_the_opposite_face_eV": 1.35, "k_mesh": [4, 4, 1], "largest_force_eV_per_angstrom": 0.073, "relaxation_settled": true, "thickest_mixed_layer_angstrom": 0.0, "contact_atoms": 73, "contact_atoms_over_3.6_angstrom_from_the_semiconductors": 47, "structure_from_the_learned_potential": {"lattice_angstrom": [[6.152, 0.0, 0.0], [0.0, 10.655, 0.0], [-2.24, -1.578, 37.647]], "species": ["P", "P", "P", "Ni", "Ni", "Ni", "Ni", "Ni", "Ni", "P", "P", "P", "Ni", "Ni", "Ni", "Ni", "Ni", "Ni", "Ni", "P", "P", "P", "Ni", "Si", "Si", "Si", "Si", "Si", "Si", "Si", "Si", "C", "C", "C", "C", "C", "C", "C", "C", "Si", "Si", "Si", "Si", "Si", "Si", "Si", "Si", "C", "C", "C", "C", "C", "C", "C", "C", "Si", "Si", "Si", "Si", "Si", "Si", "Si", "Si", "C", "C", "C", "C", "C", "C", "C", "C", "Si", "Si", "Si", "Si", "Si", "Si", "Si", "Si", "C", "C", "C", "C", "C", "C", "C", "C", "Si", "Si", "Si", "Si", "Si", "Si", "Si", "Si", "C", "C", "C", "C", "C", "C", "C", "C", "Si", "Si", "Si", "Si", "Si", "Si", "Si", "Si", "C", "C", "C", "C", "C", "C", "C", "C", "Si", "Si", "Si", "Si", "Si", "Si", "Si", "Si", "C", "C", "C", "C", "C", "C", "C", "C", "Si", "Si", "Si", "Si", "Si", "Si", "Si", "Si", "C", "C", "C", "C", "C", "C", "C", "C", "Si", "Si", "Si", "Si", "Si", "Si", "Si", "Si", "C", "C", "C", "C", "C", "C", "C", "C", "Si", "Si", "Si", "Si", "Si", "Si", "Si", "Si", "Ni", "Ni", "Ni", "Ni", "Ni", "Ni", "Ni", "Ni", "P", "Ni", "P", "Ni", "P", "P", "P", "Ni", "Ni", "Ni", "Ni", "Ni", "Ni", "Ni", "Ni", "P", "P", "P", "Ni", "Ni", "Ni", "Ni", "Ni", "Ni", "P", "P", "P", "Ni", "Ni", "Ni", "Ni", "Ni", "Ni", "P", "P", "P", "Ni", "Ni", "Ni", "Ni", "Ni", "Ni"], "cartesian_positions_angstrom": [[1.26, 9.035, -15.65], [1.202, 5.718, -15.643], [1.134, 2.424, -15.403], [5.558, 7.271, -15.294], [5.696, 4.073, -15.214], [4.858, 0.104, -14.779], [1.177, 0.407, -14.805], [2.135, 4.123, -14.49], [2.122, 7.316, -14.485], [4.479, 5.434, -13.883], [4.215, 8.884, -13.78], [4.038, 1.652, -13.497], [0.348, 9.03, -13.64], [0.092, 2.315, -13.368], [2.918, 10.586, -12.886], [4.083, 3.568, -12.645], [0.197, 5.054, -12.666], [5.045, 7.188, -12.706], [2.721, 5.657, -12.578], [0.756, 0.311, -12.633], [1.051, 7.179, -12.537], [1.782, 3.554, -12.37], [2.93, 8.256, -12.103], [3.072, 0.003, -10.576], [4.593, 2.753, -10.462], [4.626, 7.924, -10.466], [0.046, 0.042, -10.442], [6.152, 5.297, -10.382], [3.062, 5.341, -10.342], [1.488, 7.925, -10.307], [1.569, 2.729, -10.268], [4.62, 0.914, -9.919], [3.07, 8.871, -9.862], [6.129, 8.906, -9.835], [1.577, 0.914, -9.796], [4.624, 6.196, -9.735], [6.14, 3.542, -9.721], [1.51, 6.183, -9.67], [3.097, 3.584, -9.658], [4.612, 0.899, -7.948], [3.075, 8.874, -7.919], [6.14, 8.887, -7.906], [1.554, 0.891, -7.888], [4.618, 6.216, -7.85], [6.146, 3.554, -7.837], [1.529, 6.204, -7.814], [3.09, 3.565, -7.805], [4.604, 9.779, -7.306], [1.539, 9.764, -7.293], [-0.001, 1.763, -7.274], [3.089, 1.77, -7.26], [3.076, 7.113, -7.253], [6.144, 7.121, -7.244], [4.623, 4.45, -7.208], [1.533, 4.433, -7.207], [3.078, 7.112, -5.352], [4.61, 9.773, -5.377], [3.083, 1.769, -5.355], [4.618, 4.444, -5.328], [-0.003, 7.115, -5.348], [1.538, 9.766, -5.372], [-0.002, 1.768, -5.362], [1.536, 4.436, -5.328], [4.614, 6.223, -4.715], [-0.003, 8.89, -4.733], [4.616, 0.884, -4.728], [-0.0, 3.543, -4.714], [1.537, 6.221, -4.721], [3.076, 8.886, -4.733], [1.54, 0.885, -4.734], [3.078, 3.546, -4.716], [4.614, 6.215, -2.832], [0.0, 8.879, -2.832], [4.614, 0.888, -2.832], [0.0, 3.552, -2.832], [1.538, 6.215, -2.832], [3.076, 8.879, -2.832], [1.538, 0.888, -2.832], [3.076, 3.552, -2.832], [6.152, 5.327, -2.209], [1.538, 7.991, -2.209], [0.0, 0.0, -2.209], [1.538, 2.664, -2.209], [3.076, 5.327, -2.209], [4.614, 7.991, -2.209], [3.076, 10.655, -2.209], [4.614, 2.664, -2.209], [6.152, 5.327, -0.315], [1.538, 7.991, -0.315], [0.0, 0.0, -0.315], [1.538, 2.664, -0.315], [3.076, 5.327, -0.315], [4.614, 7.991, -0.315], [3.076, 10.655, -0.315], [4.614, 2.664, -0.315], [4.614, 6.215, 0.315], [0.0, 8.879, 0.315], [4.614, 0.888, 0.315], [0.0, 3.552, 0.315], [1.538, 6.215, 0.315], [3.076, 8.879, 0.315], [1.538, 0.888, 0.315], [3.076, 3.552, 0.315], [4.614, 6.215, 2.203], [0.0, 8.879, 2.203], [4.614, 0.888, 2.203], [0.0, 3.552, 2.203], [1.538, 6.215, 2.203], [3.076, 8.879, 2.203], [1.538, 0.888, 2.203], [3.076, 3.552, 2.203], [3.076, 7.103, 2.826], [4.614, 9.767, 2.826], [3.076, 1.776, 2.826], [4.614, 4.44, 2.826], [0.0, 7.103, 2.826], [1.538, 9.767, 2.826], [0.0, 1.776, 2.826], [1.538, 4.44, 2.826], [3.075, 7.108, 4.715], [4.611, 9.771, 4.722], [3.076, 1.769, 4.728], [4.616, 4.436, 4.717], [0.001, 7.108, 4.713], [1.537, 9.77, 4.72], [-0.0, 1.771, 4.729], [1.54, 4.435, 4.719], [4.615, 6.216, 5.334], [-0.002, 8.886, 5.348], [4.614, 0.885, 5.378], [0.001, 3.546, 5.359], [1.538, 6.216, 5.338], [3.073, 8.886, 5.356], [1.537, 0.884, 5.374], [3.079, 3.543, 5.354], [4.616, 6.213, 7.208], [1.537, 6.215, 7.214], [6.148, 8.888, 7.229], [3.083, 3.539, 7.236], [0.005, 3.543, 7.245], [3.066, 8.889, 7.243], [1.538, 0.884, 7.269], [4.613, 0.881, 7.276], [3.078, 5.32, 7.824], [4.611, 7.991, 7.826], [0.004, 5.325, 7.837], [1.523, 7.992, 7.848], [1.548, 2.661, 7.891], [4.62, 2.658, 7.899], [0.004, 10.65, 7.92], [3.07, 0.004, 7.925], [3.089, 5.319, 9.695], [4.606, 7.977, 9.697], [0.009, 5.334, 9.716], [1.507, 7.991, 9.731], [1.56, 2.673, 9.785], [4.624, 2.659, 9.798], [0.002, 10.635, 9.835], [3.064, -0.001, 9.843], [4.621, 6.2, 10.301], [1.551, 6.212, 10.31], [3.057, 8.846, 10.339], [0.016, 3.576, 10.374], [3.101, 3.572, 10.416], [6.113, 8.84, 10.427], [4.621, 0.877, 10.466], [1.526, 0.912, 10.497], [1.825, 6.301, 12.157], [3.217, 8.404, 12.151], [4.422, 6.28, 12.177], [0.112, 3.657, 12.232], [3.159, 3.725, 12.321], [5.872, 8.644, 12.346], [4.673, 0.809, 12.359], [1.37, 1.272, 12.391], [0.043, 6.709, 13.481], [1.541, 4.604, 13.584], [3.208, 1.88, 13.6], [0.135, 10.419, 13.606], [4.815, 4.578, 13.655], [3.964, 9.738, 13.705], [1.698, 8.531, 13.742], [5.821, 2.173, 13.762], [2.113, 0.144, 14.44], [4.011, 7.24, 14.654], [1.87, 6.588, 14.748], [2.964, 5.021, 15.629], [5.079, 9.364, 15.678], [5.116, 5.606, 15.735], [4.971, 2.07, 15.795], [0.374, 3.784, 15.737], [0.511, 0.454, 15.97], [0.325, 7.597, 15.902], [2.793, 9.315, 16.028], [2.696, 1.973, 16.059], [4.22, 7.444, 17.081], [4.348, 0.327, 17.142], [4.314, 3.749, 17.119], [2.009, 7.629, 17.328], [2.081, 0.334, 17.493], [2.023, 3.764, 17.19], [6.09, 9.246, 17.838], [6.096, 2.066, 17.879], [6.065, 5.663, 17.747], [3.026, 9.294, 18.702], [3.084, 1.999, 18.684], [2.68, 5.675, 18.199], [5.19, 7.428, 18.966], [5.101, 0.333, 19.175], [5.322, 3.887, 18.994], [1.248, 7.498, 19.313], [1.172, 0.343, 19.471], [1.349, 3.812, 19.255], [3.6, 7.481, 20.476], [3.533, 0.283, 20.76], [3.681, 4.002, 20.369], [1.919, 9.241, 20.722], [2.061, 2.127, 20.682], [2.113, 5.698, 20.402], [5.754, 9.112, 20.435], [5.888, 2.207, 20.568], [5.896, 5.664, 20.405], [1.263, 7.33, 21.782], [1.105, 0.41, 22.033], [1.349, 4.05, 21.77]]}, "structure_relaxed_in_r2scan": {"lattice_angstrom": [[6.152, 0.0, 0.0], [0.0, 10.655, 0.0], [-2.197, -1.557, 37.627]], "species": ["P", "P", "P", "Ni", "Ni", "Ni", "Ni", "Ni", "Ni", "P", "P", "P", "Ni", "Ni", "Ni", "Ni", "Ni", "Ni", "Ni", "P", "P", "P", "Ni", "Si", "Si", "Si", "Si", "Si", "Si", "Si", "Si", "C", "C", "C", "C", "C", "C", "C", "C", "Si", "Si", "Si", "Si", "Si", "Si", "Si", "Si", "C", "C", "C", "C", "C", "C", "C", "C", "Si", "Si", "Si", "Si", "Si", "Si", "Si", "Si", "C", "C", "C", "C", "C", "C", "C", "C", "Si", "Si", "Si", "Si", "Si", "Si", "Si", "Si", "C", "C", "C", "C", "C", "C", "C", "C", "Si", "Si", "Si", "Si", "Si", "Si", "Si", "Si", "C", "C", "C", "C", "C", "C", "C", "C", "Si", "Si", "Si", "Si", "Si", "Si", "Si", "Si", "C", "C", "C", "C", "C", "C", "C", "C", "Si", "Si", "Si", "Si", "Si", "Si", "Si", "Si", "C", "C", "C", "C", "C", "C", "C", "C", "Si", "Si", "Si", "Si", "Si", "Si", "Si", "Si", "C", "C", "C", "C", "C", "C", "C", "C", "Si", "Si", "Si", "Si", "Si", "Si", "Si", "Si", "C", "C", "C", "C", "C", "C", "C", "C", "Si", "Si", "Si", "Si", "Si", "Si", "Si", "Si", "Ni", "Ni", "Ni", "Ni", "Ni", "Ni", "Ni", "Ni", "P", "Ni", "P", "Ni", "P", "P", "P", "Ni", "Ni", "Ni", "Ni", "Ni", "Ni", "Ni", "Ni", "P", "P", "P", "Ni", "Ni", "Ni", "Ni", "Ni", "Ni", "P", "P", "P", "Ni", "Ni", "Ni", "Ni", "Ni", "Ni", "P", "P", "P", "Ni", "Ni", "Ni", "Ni", "Ni", "Ni"], "cartesian_positions_angstrom": [[1.236, 9.017, -15.66], [1.182, 5.664, -15.653], [1.085, 2.416, -15.424], [5.521, 7.251, -15.28], [5.641, 4.079, -15.242], [4.78, 0.104, -14.79], [1.091, 0.4, -14.846], [2.105, 4.065, -14.485], [2.095, 7.287, -14.526], [4.483, 5.457, -13.871], [4.239, 8.878, -13.818], [4.032, 1.684, -13.554], [0.394, 9.015, -13.627], [0.102, 2.34, -13.382], [2.947, 10.592, -12.88], [4.111, 3.568, -12.634], [0.184, 5.048, -12.66], [5.055, 7.202, -12.677], [2.72, 5.624, -12.592], [0.796, 0.32, -12.666], [1.055, 7.164, -12.565], [1.792, 3.561, -12.363], [2.898, 8.228, -12.228], [3.071, -0.005, -10.564], [4.597, 2.757, -10.461], [4.625, 7.918, -10.476], [0.047, 0.039, -10.449], [6.145, 5.296, -10.385], [3.065, 5.337, -10.357], [1.513, 7.936, -10.33], [1.574, 2.737, -10.264], [4.618, 0.917, -9.922], [3.086, 8.878, -9.83], [6.142, 8.903, -9.84], [1.578, 0.915, -9.802], [4.62, 6.19, -9.728], [6.146, 3.544, -9.71], [1.509, 6.195, -9.687], [3.098, 3.585, -9.646], [4.615, 0.901, -7.95], [3.081, 8.876, -7.911], [6.145, 8.889, -7.914], [1.556, 0.894, -7.895], [4.616, 6.211, -7.852], [6.147, 3.553, -7.837], [1.525, 6.207, -7.83], [3.092, 3.567, -7.805], [4.612, 9.783, -7.297], [1.541, 9.769, -7.285], [0.002, 1.764, -7.267], [3.091, 1.773, -7.254], [3.075, 7.11, -7.248], [6.144, 7.124, -7.241], [4.627, 4.449, -7.198], [1.535, 4.437, -7.204], [3.077, 7.11, -5.353], [4.614, 9.774, -5.377], [3.084, 1.77, -5.356], [4.62, 4.445, -5.326], [-0.003, 7.116, -5.35], [1.539, 9.768, -5.373], [-0.0, 1.769, -5.362], [1.536, 4.441, -5.329], [4.614, 6.223, -4.713], [-0.001, 8.889, -4.729], [4.617, 0.884, -4.724], [0.002, 3.544, -4.711], [1.537, 6.222, -4.716], [3.078, 8.885, -4.731], [1.54, 0.886, -4.73], [3.078, 3.547, -4.714], [4.614, 6.215, -2.832], [0.0, 8.879, -2.832], [4.614, 0.888, -2.832], [0.0, 3.552, -2.832], [1.538, 6.215, -2.832], [3.076, 8.879, -2.832], [1.538, 0.888, -2.832], [3.076, 3.552, -2.832], [6.152, 5.327, -2.209], [1.538, 7.991, -2.209], [0.0, 0.0, -2.209], [1.538, 2.664, -2.209], [3.076, 5.327, -2.209], [4.614, 7.991, -2.209], [3.076, 10.655, -2.209], [4.614, 2.664, -2.209], [6.152, 5.327, -0.315], [1.538, 7.991, -0.315], [0.0, 0.0, -0.315], [1.538, 2.664, -0.315], [3.076, 5.327, -0.315], [4.614, 7.991, -0.315], [3.076, 10.655, -0.315], [4.614, 2.664, -0.315], [4.614, 6.215, 0.315], [0.0, 8.879, 0.315], [4.614, 0.888, 0.315], [0.0, 3.552, 0.315], [1.538, 6.215, 0.315], [3.076, 8.879, 0.315], [1.538, 0.888, 0.315], [3.076, 3.552, 0.315], [4.614, 6.215, 2.203], [0.0, 8.879, 2.203], [4.614, 0.888, 2.203], [0.0, 3.552, 2.203], [1.538, 6.215, 2.203], [3.076, 8.879, 2.203], [1.538, 0.888, 2.203], [3.076, 3.552, 2.203], [3.076, 7.103, 2.826], [4.614, 9.767, 2.826], [3.076, 1.776, 2.826], [4.614, 4.44, 2.826], [0.0, 7.103, 2.826], [1.538, 9.767, 2.826], [0.0, 1.776, 2.826], [1.538, 4.44, 2.826], [3.074, 7.104, 4.715], [4.61, 9.767, 4.721], [3.075, 1.766, 4.727], [4.614, 4.432, 4.716], [-0.001, 7.104, 4.712], [1.535, 9.767, 4.719], [-0.002, 1.767, 4.728], [1.538, 4.432, 4.72], [4.614, 6.21, 5.335], [-0.003, 8.882, 5.346], [4.611, 0.879, 5.377], [-0.001, 3.541, 5.359], [1.536, 6.212, 5.338], [3.07, 8.881, 5.355], [1.536, 0.88, 5.373], [3.078, 3.539, 5.354], [4.614, 6.206, 7.21], [1.532, 6.209, 7.215], [6.145, 8.882, 7.228], [3.08, 3.533, 7.239], [0.001, 3.537, 7.247], [3.064, 8.883, 7.244], [1.534, 0.876, 7.272], [4.61, 0.875, 7.278], [3.073, 5.314, 7.821], [4.609, 7.982, 7.822], [0.0, 5.317, 7.838], [1.519, 7.985, 7.843], [1.543, 2.654, 7.887], [4.617, 2.649, 7.902], [-0.002, 10.641, 7.918], [3.067, -0.004, 7.926], [3.082, 5.313, 9.692], [4.605, 7.972, 9.692], [0.001, 5.328, 9.721], [1.502, 7.985, 9.728], [1.555, 2.668, 9.782], [4.619, 2.652, 9.811], [-0.007, 10.631, 9.841], [3.059, -0.008, 9.854], [4.611, 6.196, 10.297], [1.545, 6.212, 10.312], [3.055, 8.833, 10.335], [0.014, 3.576, 10.386], [3.094, 3.571, 10.411], [6.11, 8.836, 10.428], [4.615, 0.868, 10.484], [1.517, 0.909, 10.494], [1.779, 6.316, 12.161], [3.218, 8.402, 12.146], [4.438, 6.278, 12.169], [0.108, 3.66, 12.247], [3.134, 3.701, 12.312], [5.868, 8.647, 12.342], [4.653, 0.786, 12.384], [1.362, 1.246, 12.385], [0.021, 6.71, 13.489], [1.55, 4.609, 13.576], [3.19, 1.873, 13.591], [0.141, 10.418, 13.619], [4.796, 4.578, 13.636], [3.975, 9.665, 13.727], [1.698, 8.488, 13.744], [5.842, 2.151, 13.758], [2.123, 0.148, 14.449], [3.957, 7.147, 14.665], [1.833, 6.536, 14.783], [2.946, 4.97, 15.633], [5.088, 9.404, 15.712], [5.1, 5.596, 15.767], [5.0, 2.082, 15.784], [0.389, 3.82, 15.718], [0.525, 0.448, 15.971], [0.294, 7.59, 15.889], [2.818, 9.359, 16.03], [2.732, 2.013, 16.05], [4.219, 7.492, 17.086], [4.394, 0.368, 17.175], [4.331, 3.742, 17.106], [2.003, 7.648, 17.288], [2.121, 0.37, 17.477], [2.01, 3.76, 17.212], [6.166, 9.241, 17.83], [6.212, 2.147, 17.82], [6.051, 5.682, 17.773], [3.067, 9.33, 18.688], [3.054, 2.067, 18.66], [2.731, 5.704, 18.199], [5.207, 7.458, 18.971], [5.13, 0.34, 19.19], [5.315, 3.897, 18.992], [1.284, 7.513, 19.287], [1.182, 0.373, 19.435], [1.349, 3.877, 19.266], [3.608, 7.518, 20.465], [3.511, 0.346, 20.719], [3.674, 4.032, 20.362], [1.936, 9.266, 20.69], [2.029, 2.15, 20.659], [2.114, 5.717, 20.403], [5.809, 9.124, 20.424], [5.893, 2.229, 20.547], [5.928, 5.667, 20.396], [1.287, 7.344, 21.74], [1.08, 0.41, 21.962], [1.35, 4.037, 21.791]]}}, {"contact_face": "(0001)", "contact_strains_percent": [5.9, 5.9], "area_angstrom2": 32.8, "formula": "C32Ni27P12Si34", "electron_barrier_eV": 2.41, "hole_barrier_eV": 0.73, "interface_energy_J_per_m2": 1.43, "rough_electron_barrier_at_the_opposite_face_eV": 1.63, "k_mesh": [6, 6, 1], "largest_force_eV_per_angstrom": 0.109, "relaxation_settled": true, "thickest_mixed_layer_angstrom": 0.0, "contact_atoms": 39, "contact_atoms_over_3.6_angstrom_from_the_semiconductors": 26, "structure_from_the_learned_potential": {"lattice_angstrom": [[6.152, 0.0, 0.0], [3.076, 5.327, 0.0], [1.536, -2.667, 34.549]], "species": ["P", "P", "Ni", "Ni", "Ni", "Ni", "Ni", "Ni", "P", "P", "Ni", "Ni", "Ni", "P", "Si", "Si", "Si", "Si", "C", "C", "C", "C", "Si", "Si", "Si", "Si", "C", "C", "C", "C", "Si", "Si", "Si", "Si", "C", "C", "C", "C", "Si", "Si", "Si", "Si", "C", "C", "C", "C", "Si", "Si", "Si", "Si", "C", "C", "C", "C", "Si", "Si", "Si", "Si", "C", "C", "C", "C", "Si", "Si", "Si", "Si", "C", "C", "C", "C", "Si", "Si", "Si", "Si", "C", "C", "C", "C", "Si", "Ni", "Ni", "Ni", "Si", "P", "Ni", "Ni", "Ni", "Ni", "Ni", "Ni", "P", "P", "Ni", "P", "Ni", "Ni", "P", "Ni", "Ni", "P", "Ni", "Ni", "P", "Ni", "Ni"], "cartesian_positions_angstrom": [[6.152, 1.783, -15.638], [6.15, 5.335, -15.688], [7.527, 3.533, -15.667], [3.948, 2.099, -15.661], [3.904, 5.043, -15.662], [5.458, 3.632, -14.157], [4.89, 0.249, -14.156], [1.945, 1.462, -14.16], [3.074, 3.558, -14.11], [6.15, 1.786, -12.655], [3.825, 5.049, -12.666], [3.987, 2.165, -12.664], [7.565, 3.465, -12.66], [6.148, 5.337, -12.601], [3.142, 5.325, -10.43], [7.662, 2.725, -10.43], [4.579, 2.614, -10.431], [6.154, 5.331, -10.341], [6.095, 3.548, -9.77], [1.562, 0.943, -9.771], [4.649, 0.844, -9.77], [3.077, 3.554, -9.766], [1.544, 0.908, -7.875], [4.626, 0.877, -7.874], [6.133, 3.551, -7.875], [3.076, 3.555, -7.874], [3.089, 1.778, -7.253], [4.607, 4.455, -7.253], [7.681, 4.431, -7.253], [6.151, 1.779, -7.249], [3.081, 1.778, -5.356], [4.612, 4.446, -5.356], [6.152, 1.778, -5.353], [7.687, 4.438, -5.355], [4.615, 0.887, -4.721], [6.149, 3.553, -4.722], [1.54, 0.892, -4.722], [3.076, 3.553, -4.722], [4.614, 0.888, -2.832], [6.152, 3.552, -2.832], [1.538, 0.888, -2.832], [3.076, 3.552, -2.832], [0.0, 0.0, -2.209], [7.69, 2.664, -2.209], [6.152, 5.327, -2.209], [4.614, 2.664, -2.209], [0.0, 0.0, -0.315], [7.69, 2.664, -0.315], [6.152, 5.327, -0.315], [4.614, 2.664, -0.315], [4.614, 0.888, 0.315], [6.152, 3.552, 0.315], [1.538, 0.888, 0.315], [3.076, 3.552, 0.315], [4.614, 0.888, 2.203], [6.152, 3.552, 2.203], [1.538, 0.888, 2.203], [3.076, 3.552, 2.203], [3.076, 1.776, 2.826], [4.614, 4.44, 2.826], [6.152, 1.776, 2.826], [7.69, 4.44, 2.826], [3.076, 1.765, 4.733], [4.614, 4.439, 4.722], [6.142, 1.78, 4.733], [7.698, 4.445, 4.733], [4.613, 0.887, 5.375], [6.157, 3.564, 5.344], [1.523, 0.886, 5.345], [3.084, 3.539, 5.344], [6.151, 3.574, 7.247], [3.099, 3.534, 7.247], [1.515, 0.872, 7.247], [4.615, 0.883, 7.326], [7.689, 2.66, 7.811], [4.651, 2.679, 7.865], [3.038, 0.018, 7.865], [9.228, 5.279, 7.869], [7.685, 2.676, 9.681], [3.037, 0.753, 9.743], [8.602, 4.934, 9.756], [5.271, 2.346, 9.754], [4.612, 4.458, 9.816], [4.608, 0.898, 11.255], [0.854, 1.065, 11.251], [3.269, 2.884, 11.254], [6.629, 4.074, 11.255], [5.424, 2.393, 12.776], [8.579, 4.774, 12.776], [2.91, 0.853, 12.781], [7.687, 2.674, 12.8], [4.613, 4.449, 12.645], [6.518, 4.172, 14.29], [4.613, 0.896, 14.306], [3.418, 2.933, 14.29], [0.822, 0.911, 14.292], [7.686, 2.672, 15.823], [8.556, 4.732, 15.827], [2.888, 0.889, 15.827], [4.612, 4.448, 15.805], [5.467, 2.392, 15.828], [6.515, 4.171, 17.358], [4.612, 0.893, 17.351], [3.42, 2.933, 17.36], [0.822, 0.902, 17.358]]}, "structure_relaxed_in_r2scan": {"lattice_angstrom": [[6.152, 0.0, 0.0], [3.076, 5.327, 0.0], [1.538, -2.667, 34.529]], "species": ["P", "P", "Ni", "Ni", "Ni", "Ni", "Ni", "Ni", "P", "P", "Ni", "Ni", "Ni", "P", "Si", "Si", "Si", "Si", "C", "C", "C", "C", "Si", "Si", "Si", "Si", "C", "C", "C", "C", "Si", "Si", "Si", "Si", "C", "C", "C", "C", "Si", "Si", "Si", "Si", "C", "C", "C", "C", "Si", "Si", "Si", "Si", "C", "C", "C", "C", "Si", "Si", "Si", "Si", "C", "C", "C", "C", "Si", "Si", "Si", "Si", "C", "C", "C", "C", "Si", "Si", "Si", "Si", "C", "C", "C", "C", "Si", "Ni", "Ni", "Ni", "Si", "P", "Ni", "Ni", "Ni", "Ni", "Ni", "Ni", "P", "P", "Ni", "P", "Ni", "Ni", "P", "Ni", "Ni", "P", "Ni", "Ni", "P", "Ni", "Ni"], "cartesian_positions_angstrom": [[6.153, 1.783, -15.56], [6.152, 5.336, -15.664], [7.56, 3.533, -15.68], [3.936, 2.125, -15.694], [3.887, 5.015, -15.681], [5.463, 3.645, -14.189], [4.882, 0.258, -14.191], [1.961, 1.443, -14.187], [3.08, 3.551, -14.064], [6.153, 1.781, -12.606], [3.823, 5.072, -12.687], [4.014, 2.147, -12.683], [7.541, 3.448, -12.689], [6.151, 5.33, -12.586], [3.137, 5.324, -10.428], [7.663, 2.724, -10.428], [4.576, 2.615, -10.426], [6.15, 5.331, -10.335], [6.1, 3.547, -9.769], [1.555, 0.939, -9.768], [4.645, 0.85, -9.769], [3.075, 3.555, -9.768], [1.544, 0.909, -7.871], [4.627, 0.874, -7.872], [6.131, 3.549, -7.872], [3.076, 3.553, -7.869], [3.09, 1.777, -7.253], [4.607, 4.454, -7.252], [7.682, 4.428, -7.253], [6.151, 1.777, -7.249], [3.081, 1.776, -5.352], [4.612, 4.444, -5.352], [6.152, 1.776, -5.351], [7.687, 4.436, -5.353], [4.616, 0.886, -4.725], [6.149, 3.552, -4.725], [1.54, 0.891, -4.725], [3.076, 3.552, -4.726], [4.614, 0.888, -2.832], [6.152, 3.552, -2.832], [1.538, 0.888, -2.832], [3.076, 3.552, -2.832], [0.0, 0.0, -2.209], [7.69, 2.664, -2.209], [6.152, 5.327, -2.209], [4.614, 2.664, -2.209], [0.0, 0.0, -0.315], [7.69, 2.664, -0.315], [6.152, 5.327, -0.315], [4.614, 2.664, -0.315], [4.614, 0.888, 0.315], [6.152, 3.552, 0.315], [1.538, 0.888, 0.315], [3.076, 3.552, 0.315], [4.614, 0.888, 2.203], [6.152, 3.552, 2.203], [1.538, 0.888, 2.203], [3.076, 3.552, 2.203], [3.076, 1.776, 2.826], [4.614, 4.44, 2.826], [6.152, 1.776, 2.826], [7.69, 4.44, 2.826], [3.075, 1.764, 4.728], [4.612, 4.44, 4.713], [6.14, 1.782, 4.728], [7.698, 4.446, 4.727], [4.612, 0.888, 5.381], [6.155, 3.571, 5.34], [1.518, 0.884, 5.34], [3.087, 3.538, 5.34], [6.154, 3.592, 7.227], [3.104, 3.53, 7.227], [1.497, 0.876, 7.227], [4.61, 0.889, 7.324], [7.687, 2.666, 7.784], [4.67, 2.687, 7.866], [3.021, 0.043, 7.87], [9.213, 5.267, 7.869], [7.698, 2.669, 9.638], [3.018, 0.738, 9.813], [8.636, 4.906, 9.814], [5.282, 2.357, 9.802], [4.624, 4.446, 9.764], [4.622, 0.893, 11.242], [0.889, 1.077, 11.291], [3.256, 2.906, 11.291], [6.63, 4.028, 11.289], [5.396, 2.358, 12.812], [8.574, 4.804, 12.798], [2.957, 0.841, 12.801], [7.69, 2.671, 12.806], [4.619, 4.446, 12.575], [6.519, 4.15, 14.31], [4.618, 0.88, 14.308], [3.395, 2.941, 14.309], [0.843, 0.919, 14.31], [7.683, 2.671, 15.824], [8.543, 4.753, 15.835], [2.924, 0.892, 15.821], [4.613, 4.449, 15.795], [5.445, 2.36, 15.815], [6.481, 4.16, 17.328], [4.613, 0.892, 17.337], [3.426, 2.95, 17.334], [0.844, 0.911, 17.327]]}}], "notes_on_the_results": {"notes": ["the search could add or remove atoms at the chemical potentials given, as if from a reservoir, and the interface energy includes what that gained; had the two crystals been their only source, with pure elements left over, the same cells would give 1.91 J/m², or less if those elements reacted in turn"]}, "run_times": ["structure search with the learned potential PET-MAD, 2 runs (105 to 225 atoms): 689 to 1,401 s each on 16 vCPUs (AMD EPYC).", "r²SCAN relaxation in our DFT code, 2 runs (105 to 225 atoms): 141 to 246 s each on 16 vCPUs (AMD EPYC).", "r²SCAN single point in our DFT code (225 atoms): 2,659 s on 16 vCPUs (AMD EPYC).", "r²SCAN single point in our DFT code (105 atoms): 122 s on 16 vCPUs (AMD EPYC)."]}